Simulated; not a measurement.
{"formula": "Ag6Mo10O33", "space_group": "P-1", "property": "formation and cohesive energy", "units": {"formation energy": "eV per atom", "cohesive energy": "eV per atom"}, "notes": ["These energies are for 0 K, without zero-point motion, and without spin–orbit coupling unless their method names it.", "The starting structure is a calculated one from the Materials Project, with 49 atoms in the primitive cell.", "The ground states with a U are in PBE+U (U = 4.38 eV on Mo).", "A method without structure_from relaxed the crystal itself. Its time sums all of its runs on this crystal, with any search of magnetic orders. A method with structure_from starts from that ground state, whose runs its time leaves out, and so does one with relaxed_again_from, which then relaxes the crystal by its own method. Runs on elements and free atoms, which many crystals share, are mostly left out too. Machines differ, so like runs' times can differ severalfold. K-points are counted before symmetry."], "caution": "Some of these results are doubtful; see the notes after them.", "calculated": {"the local density approximation": [{"method": "LDA", "program": "dft", "notes": ["Its PAW files were made for PBE, and in tests two programs' LDA formation energies typically differed by 0.01 eV per atom, and by 0.02 in oxides."], "caution": "Some of these results are doubtful; see the notes after them.", "values": {"formation energy": -1.83}, "vCPU_hours": 1.2, "longest_run": "LDA relaxation (49 atoms, 18 k-points, 16 steps): 53 s on 16 vCPUs (AMD EPYC)"}], "GGAs": [{"method": "BLYP", "program": "dft", "caution": "Some of these results are doubtful; see the notes after them.", "values": {"formation energy": -1.753}, "vCPU_hours": 1.4, "longest_run": "BLYP relaxation (49 atoms, 18 k-points, 17 steps): 79 s on 16 vCPUs (Intel Xeon)"}, {"method": "PBE", "program": "dft", "caution": "Some of these results are doubtful; see the notes after them.", "values": {"formation energy": -1.601}, "vCPU_hours": 1.3, "longest_run": "PBE single point (49 atoms, 18 k-points, spin-polarised): 61 s on 16 vCPUs (Intel Xeon)"}, {"method": "PBEsol", "program": "dft", "caution": "Some of these results are doubtful; see the notes after them.", "values": {"formation energy": -1.614}, "vCPU_hours": 1.1, "longest_run": "PBEsol relaxation (49 atoms, 18 k-points, 12 steps): 35 s on 16 vCPUs (AMD EPYC)"}, {"method": "revPBE", "program": "dft", "caution": "Some of these results are doubtful; see the notes after them.", "values": {"formation energy": -1.512}, "vCPU_hours": 1.8, "longest_run": "revPBE relaxation (49 atoms, 18 k-points, 20 steps): 79 s on 16 vCPUs (AMD EPYC)"}, {"method": "RPBE", "program": "dft", "caution": "Some of these results are doubtful; see the notes after them.", "values": {"formation energy": -1.525}, "vCPU_hours": 2.8, "longest_run": "RPBE relaxation (49 atoms, 18 k-points, 32 steps): 5.0 min on 16 vCPUs (Intel Xeon)"}], "GGAs with dispersion forces": [{"method": "PBE+D3", "program": "dft", "values": {"formation energy": -1.57}, "vCPU_hours": 1.0, "longest_run": "PBE+D3 single point with band energies (49 atoms, 18 k-points, bands at 96 k-points): 38 s on 16 vCPUs (AMD EPYC)"}, {"method": "revPBE+D3", "program": "dft", "caution": "Some of these results are doubtful; see the notes after them.", "values": {"formation energy": -1.446}, "vCPU_hours": 1.3, "longest_run": "revPBE+D3 single point with band energies (49 atoms, 18 k-points, bands at 96 k-points): 87 s on 16 vCPUs (Intel Xeon)", "notes_on_the_results": {"notes": ["D3's coefficients change steeply with this crystal's size, which may have given it a false cell, energy, modulus or magnetic order."]}}], "meta-GGAs": [{"method": "r²SCAN", "program": "dft", "values": {"formation energy": -1.739, "cohesive energy": 5.15}, "vCPU_hours": 1.0, "longest_run": "r²SCAN single point with band energies (49 atoms, 18 k-points, bands at 96 k-points): 54 s on 16 vCPUs (AMD EPYC)"}, {"method": "r²SCAN+D3", "program": "dft", "values": {"formation energy": -1.73}, "vCPU_hours": 1.0, "longest_run": "r²SCAN+D3 single point with band energies (49 atoms, 18 k-points, bands at 96 k-points): 59 s on 16 vCPUs (Intel Xeon)"}, {"method": "r²SCAN+D4", "program": "dft", "values": {"formation energy": -1.766}, "vCPU_hours": 1.3, "longest_run": "r²SCAN+D4 single point with band energies (49 atoms, 18 k-points, bands at 96 k-points): 53 s on 16 vCPUs (AMD EPYC)"}, {"method": "r²SCAN+rVV10", "program": "dft", "values": {"formation energy": -1.763, "cohesive energy": 5.29}, "vCPU_hours": 1.2, "longest_run": "r²SCAN+rVV10 single point with band energies (49 atoms, 18 k-points, bands at 96 k-points): 51 s on 16 vCPUs (AMD EPYC)"}], "functionals with a Hubbard U": [{"method": "PBE+U", "program": "dft", "is_fitted_to_such_measurements": true, "notes": ["The reference energies of O₂, F₂, Cl₂ and each metal with a U, and most values of U, were fitted to measured formation enthalpies, which may have included this crystal's."], "caution": "Some of these results are doubtful; see the notes after them.", "values": {"formation energy": -1.619}, "vCPU_hours": 2.0, "longest_run": "PBE+U relaxation (49 atoms, 18 k-points, 13 steps): 2.2 min on 16 vCPUs (Intel Xeon)"}], "hybrid functionals": [{"method": "B3LYP", "program": "dft", "caution": "Some of these results are doubtful; see the notes after them.", "values": {"formation energy": -1.758}, "vCPU_hours": 4.1, "longest_run": "B3LYP relaxation (49 atoms, 12 k-points, 16 steps): 4.0 min on 32 vCPUs (AMD EPYC)"}, {"method": "HSE06", "program": "dft", "caution": "Some of these results are doubtful; see the notes after them.", "values": {"formation energy": -1.57}, "vCPU_hours": 4.3, "longest_run": "HSE06 relaxation (49 atoms, 12 k-points, 16 steps): 3.8 min on 32 vCPUs (AMD EPYC)"}, {"method": "HSE06+D3", "program": "dft", "values": {"formation energy": -1.493}, "vCPU_hours": 3.5, "longest_run": "HSE06+D3 relaxation (49 atoms, 12 k-points, 10 steps): 3.4 min on 32 vCPUs (Intel Xeon)"}, {"method": "HSEsol", "program": "dft", "caution": "Some of these results are doubtful; see the notes after them.", "values": {"formation energy": -1.594}, "vCPU_hours": 75, "longest_run": "HSEsol relaxation (49 atoms, 12 k-points, 22 steps): 2.0 h on 32 vCPUs (Intel Xeon)"}, {"method": "PBE0", "program": "dft", "caution": "Some of these results are doubtful; see the notes after them.", "values": {"formation energy": -1.581}, "vCPU_hours": 6.7, "longest_run": "PBE0 relaxation (49 atoms, 12 k-points, 15 steps): 7.1 min on 32 vCPUs (AMD EPYC)"}, {"method": "r²SCAN0", "program": "dft", "values": {"formation energy": -1.676}, "vCPU_hours": 4.3, "longest_run": "r²SCAN0 relaxation (49 atoms, 12 k-points, 10 steps): 4.5 min on 32 vCPUs (Intel Xeon)"}, {"method": "r²SCANh", "program": "dft", "values": {"formation energy": -1.712}, "vCPU_hours": 3.9, "longest_run": "r²SCANh relaxation (49 atoms, 12 k-points, 8 steps): 3.9 min on 32 vCPUs (Intel Xeon)"}]}, "notes_on_the_results": {"notes_on_several_methods": [{"methods": ["LDA", "BLYP", "PBE", "PBEsol", "revPBE", "RPBE", "PBE+U", "B3LYP", "HSE06", "HSEsol", "PBE0"], "note": "Its relaxation moved far from the starting structure, so its bonding may differ from the real crystal's."}]}}